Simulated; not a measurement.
{"material": "amorphous Al₀.₉Y₀.₁O₀.₉₁N₀.₃₉ on 4H-SiC", "family": "amorphous insulators on GaN and silicon carbide", "design": {"channel": "4H-SiC", "host": "Al", "guest": "Y", "share": 0.1, "nitrogen": 0.3}, "what": "one cell of amorphous Al₀.₉Y₀.₁O₀.₉₁N₀.₃₉", "formula": "Al50Y6N22O51", "method": "Quenched from the melt with the learned potential PET-MAD, which also gave the vibrations, and relaxed with its cell in r²SCAN (our DFT code). The gap with vibrations is from one snapshot, so its difference from the gap at rest is noisy. A gap is at Γ. It passes over one filled level for every 20 anions, and up to as many empty ones that are spread over fewer than ten atoms. Our DFT code is version 0.2.0, and VASP is version 6.6.1, in our patched build r10. PET-MAD gives forces in two ways, as the gradient of its energy and by a quicker direct prediction, which needn't agree with it. This cell was quenched with the gradient, and the glasses in the method's own check against measurements with the direct forces. The optical permittivity is from r²SCAN in VASP.", "check_against_measurements": {"summary": "Barriers for holes were compared with 18 photoemission values from three groups, mostly of simple oxides on GaN. A change of insulator within one group's values was 0.63 eV off, against 1.03 eV for predicting no change, but among the metal oxides alone it was hardly better than predicting no change. Barriers for electrons failed the same check (1.6 eV off, no better than no change), and oxynitrides, the interface's own dipole and the other properties are unchecked.", "properties": {"barrier for holes": {"bar": "missed, with an error in a change of 0.63 eV, where 0.5 was allowed and predicting no change gives 1.03", "least_change_taken_as_resolved": "0.65 eV"}}, "failed": {"barrier for electrons": "an error in a change of 1.63 eV, against a bar of 0.50 and 1.60 for predicting no change"}}, "known_limit": "Against 12 measured cases on GaN and SiC, ten of this method's conduction edges were within about 0.8 eV, as often high as low. MgO's was about 3 eV too low, and that of an oxide of Al and Ti 1.5 eV too high. So a change in the barrier for electrons between insulators was no better than predicting none.", "caveats": ["By our own rule, a cell is partly crystallised if its cations' strongest Bragg peak is over half a perfect crystal's. Glassy ones have 0.15 to 0.4 of it, and some lie between.", "The hybrid's gaps of these glasses can miss those of real films by about 2 eV either way. Silica's is 9.9 eV against a measured 8.9 (Afanas'ev and Stesmans, 2000), and MgO's barriers on GaN are 2.3 eV for holes and 0.1 for electrons, against a measured 1.2 and 2.8 (Supardan and colleagues, 2019)."], "quench_ps": 13.8, "partly_crystallised": false, "density_g_cm3": 3.308, "optical_permittivity_zz": 3.387, "gap_ev": {"r2scan": 3.467, "hse06": 4.325, "dielectric_dependent_pbe0": 5.443, "dielectric_dependent_pbe0_with_vibrations": 5.069}, "cations": {"Al": {"anions_around": 4.26, "median_bond_angstrom": 1.84}, "Y": {"anions_around": 6.167, "median_bond_angstrom": 2.358}}, "largest_force_left_ev_angstrom": 0.05, "structure_from_learned_potential": {"lattice_angstrom": [[11.493, 0.0, 0.0], [0.0, 11.493, 0.0], [0.0, 0.0, 11.493]], "sites_fractional": [["O", 0.8379, 0.6243, 0.1401], ["O", 0.1362, 0.5049, 0.3896], ["O", 0.2993, 0.1705, 0.0384], ["O", 0.586, 0.5421, 0.3817], ["Al", 0.4376, 0.4642, 0.6813], ["O", 0.3355, 0.1245, 0.4973], ["O", 0.9459, 0.406, 0.2244], ["Y", 0.9701, 0.9354, 0.3661], ["O", 0.4316, 0.34, 0.5928], ["Al", 0.3125, 0.8872, 0.7457], ["Y", 0.0329, 0.835, 0.6628], ["Al", 0.3376, 0.5897, 0.8662], ["Al", 0.13, 0.7144, 0.1743], ["Al", 0.238, 0.9983, 0.5169], ["Al", 0.1047, 0.4546, 0.9825], ["Al", 0.653, 0.6085, 0.8548], ["N", 0.6874, 0.48, 0.9643], ["O", 0.1661, 0.1584, 0.2538], ["Al", 0.7398, 0.0736, 0.5067], ["Al", 0.6995, 0.9953, 0.2458], ["O", 0.1538, 0.3686, 0.1181], ["O", 0.7591, 0.7276, 0.309], ["O", 0.7837, 0.2829, 0.0651], ["N", 0.0354, 0.2951, 0.4181], ["Al", 0.5779, 0.1964, 0.2851], ["Al", 0.2851, 0.1122, 0.1825], ["O", 0.2925, 0.3639, 0.3999], ["Y", 0.7513, 0.869, 0.8886], ["O", 0.6747, 0.1347, 0.1767], ["O", 0.922, 0.5636, 0.434], ["N", 0.3189, 0.2267, 0.7985], ["Al", 0.066, 0.5938, 0.4901], ["O", 0.3461, 0.6096, 0.4512], ["O", 0.488, 0.5961, 0.9151], ["Al", 0.2414, 0.1254, 0.8987], ["Al", 0.009, 0.1601, 0.5067], ["O", 0.0986, 0.0375, 0.4733], ["N", 0.0637, 0.6765, 0.7974], ["N", 0.6727, 0.9492, 0.5803], ["O", 0.5409, 0.262, 0.4269], ["Al", 0.8374, 0.2924, 0.2106], ["Al", 0.2978, 0.4238, 0.0934], ["O", 0.7236, 0.2016, 0.5904], ["O", 0.8813, 0.0846, 0.4553], ["N", 0.5705, 0.226, 0.945], ["O", 0.9365, 0.455, 0.9879], ["Al", 0.0465, 0.7193, 0.9555], ["O", 0.5705, 0.9063, 0.2489], ["Al", 0.4518, 0.2084, 0.0632], ["N", 0.073, 0.6037, 0.0738], ["N", 0.4403, 0.829, 0.0311], ["O", 0.3073, 0.8886, 0.4327], ["Al", 0.3485, 0.2099, 0.6344], ["O", 0.0808, 0.1223, 0.9037], ["Al", 0.6779, 0.5511, 0.6209], ["O", 0.7335, 0.6775, 0.5498], ["O", 0.676, 0.7125, 0.9859], ["Al", 0.4706, 0.9618, 0.9312], ["O", 0.5965, 0.3571, 0.2472], ["N", 0.8571, 0.3001, 0.8171], ["Al", 0.5037, 0.4629, 0.1834], ["Al", 0.481, 0.7393, 0.7102], ["Y", 0.9541, 0.4918, 0.7464], ["O", 0.5181, 0.3879, 0.7936], ["N", 0.1505, 0.7147, 0.5501], ["O", 0.3041, 0.9592, 0.1593], ["Al", 0.2235, 0.3584, 0.7553], ["Al", 0.0698, 0.2778, 0.2448], ["O", 0.9205, 0.8128, 0.0072], ["N", 0.3235, 0.7271, 0.7778], ["Al", 0.8378, 0.693, 0.4354], ["Al", 0.2845, 0.8808, 0.0195], ["O", 0.3554, 0.4972, 0.2187], ["Y", 0.5061, 0.9263, 0.4546], ["N", 0.519, 0.5948, 0.6333], ["Al", 0.2783, 0.5208, 0.3446], ["Al", 0.4591, 0.9353, 0.1533], ["O", 0.4998, 0.0481, 0.0563], ["Al", 0.9506, 0.5234, 0.127], ["Al", 0.4927, 0.619, 0.4807], ["Al", 0.6934, 0.1603, 0.02], ["N", 0.2954, 0.5015, 0.7376], ["O", 0.2073, 0.2883, 0.6128], ["O", 0.229, 0.6926, 0.2872], ["N", 0.8393, 0.9378, 0.2059], ["Al", 0.8737, 0.7823, 0.1674], ["O", 0.8782, 0.3954, 0.5872], ["O", 0.976, 0.1839, 0.6598], ["Al", 0.8401, 0.2682, 0.6644], ["Al", 0.0084, 0.2343, 0.8174], ["O", 0.7556, 0.5515, 0.7519], ["Al", 0.1576, 0.3745, 0.4918], ["Al", 0.562, 0.9964, 0.6917], ["O", 0.0931, 0.4946, 0.6061], ["N", 0.9059, 0.8194, 0.5043], ["O", 0.6502, 0.4123, 0.5531], ["Al", 0.7737, 0.8272, 0.6049], ["N", 0.3122, 0.9746, 0.8881], ["Al", 0.8109, 0.3765, 0.9456], ["N", 0.5094, 0.1489, 0.673], ["O", 0.6197, 0.7444, 0.7806], ["N", 0.4451, 0.3747, 0.0612], ["O", 0.5277, 0.7485, 0.4074], ["O", 0.1573, 0.8056, 0.0411], ["O", 0.5907, 0.9731, 0.8421], ["N", 0.093, 0.3714, 0.8405], ["O", 0.788, 0.0488, 0.972], ["Al", 0.4847, 0.23, 0.8094], ["Al", 0.5203, 0.6973, 0.0304], ["Al", 0.9105, 0.3996, 0.4344], ["O", 0.7838, 0.3406, 0.3568], ["Al", 0.1968, 0.6324, 0.6951], ["N", 0.5705, 0.6117, 0.1601], ["N", 0.4234, 0.171, 0.2457], ["O", 0.9469, 0.1845, 0.1947], ["O", 0.8517, 0.8486, 0.7366], ["O", 0.0092, 0.7795, 0.245], ["N", 0.4469, 0.8893, 0.6517], ["O", 0.259, 0.5139, 0.9751], ["O", 0.6487, 0.0716, 0.3779], ["Al", 0.7071, 0.5883, 0.0772], ["Al", 0.5544, 0.3924, 0.9458], ["O", 0.2002, 0.9477, 0.6594], ["Y", 0.9462, 0.0411, 0.0645], ["Al", 0.5779, 0.2693, 0.5839], ["Al", 0.6399, 0.3958, 0.3953], ["Al", 0.2574, 0.7424, 0.4319], ["Al", 0.3777, 0.238, 0.3895], ["Al", 0.615, 0.6798, 0.2999]]}, "structure_after_r2scan": {"lattice_angstrom": [[11.694, 0.002, -0.055], [0.002, 11.201, -0.033], [-0.055, -0.033, 11.521]], "sites_fractional": [["O", 0.8419, 0.6296, 0.1369], ["O", 0.1351, 0.5055, 0.3916], ["O", 0.3023, 0.1741, 0.0414], ["O", 0.5472, 0.5137, 0.3687], ["Al", 0.4355, 0.4656, 0.6793], ["O", 0.3387, 0.1217, 0.4999], ["O", 0.9494, 0.406, 0.2181], ["Y", 0.967, 0.9351, 0.3611], ["O", 0.4323, 0.3397, 0.5885], ["Al", 0.3153, 0.8915, 0.7452], ["Y", 0.0327, 0.844, 0.6584], ["Al", 0.3394, 0.5894, 0.8652], ["Al", 0.1342, 0.7167, 0.1693], ["Al", 0.2349, 0.0007, 0.5169], ["Al", 0.1093, 0.4547, 0.9828], ["Al", 0.6564, 0.6064, 0.8585], ["N", 0.6894, 0.4808, 0.969], ["O", 0.1604, 0.1536, 0.2468], ["Al", 0.7389, 0.0699, 0.5056], ["Al", 0.7027, 0.9867, 0.2416], ["O", 0.1576, 0.3711, 0.1177], ["O", 0.7493, 0.7233, 0.3154], ["O", 0.7865, 0.2803, 0.0669], ["N", 0.0332, 0.2937, 0.4203], ["Al", 0.5777, 0.1879, 0.2844], ["Al", 0.2842, 0.1129, 0.1843], ["O", 0.2893, 0.3604, 0.3995], ["Y", 0.7527, 0.8705, 0.8844], ["O", 0.6705, 0.1257, 0.1744], ["O", 0.922, 0.5626, 0.4363], ["N", 0.3216, 0.2294, 0.7993], ["Al", 0.0638, 0.5953, 0.4912], ["O", 0.34, 0.6116, 0.4545], ["O", 0.4891, 0.5892, 0.9165], ["Al", 0.2446, 0.1294, 0.901], ["Al", 0.0057, 0.1578, 0.5091], ["O", 0.095, 0.0333, 0.4755], ["N", 0.0673, 0.6811, 0.7928], ["N", 0.6717, 0.9483, 0.5852], ["O", 0.5448, 0.2532, 0.429], ["Al", 0.8382, 0.2948, 0.2128], ["Al", 0.3018, 0.4269, 0.0959], ["O", 0.7225, 0.1995, 0.5926], ["O", 0.8781, 0.0848, 0.4561], ["N", 0.5688, 0.2293, 0.948], ["O", 0.9367, 0.457, 0.9818], ["Al", 0.0515, 0.7233, 0.9495], ["O", 0.5781, 0.8852, 0.2345], ["Al", 0.4534, 0.2117, 0.0666], ["N", 0.0738, 0.6057, 0.068], ["N", 0.4385, 0.8268, 0.0282], ["O", 0.3062, 0.8902, 0.4352], ["Al", 0.351, 0.2089, 0.637], ["O", 0.0849, 0.1207, 0.9061], ["Al", 0.6745, 0.5529, 0.6239], ["O", 0.7352, 0.6758, 0.5529], ["O", 0.676, 0.7163, 0.9877], ["Al", 0.4713, 0.9623, 0.9322], ["O", 0.6032, 0.3447, 0.2441], ["N", 0.86, 0.2929, 0.8212], ["Al", 0.5053, 0.4693, 0.2071], ["Al", 0.4817, 0.7379, 0.7087], ["Y", 0.9559, 0.4939, 0.7486], ["O", 0.5167, 0.3927, 0.7948], ["N", 0.1478, 0.7198, 0.5496], ["O", 0.3061, 0.9564, 0.1586], ["Al", 0.2225, 0.358, 0.7542], ["Al", 0.0665, 0.2775, 0.2475], ["O", 0.9278, 0.8189, 0.9978], ["N", 0.3274, 0.7291, 0.7773], ["Al", 0.8319, 0.69, 0.4351], ["Al", 0.2874, 0.8807, 0.0156], ["O", 0.3531, 0.5025, 0.2223], ["Y", 0.4976, 0.9303, 0.4666], ["N", 0.5171, 0.5952, 0.6261], ["Al", 0.2741, 0.521, 0.3452], ["Al", 0.4577, 0.933, 0.1526], ["O", 0.4986, 0.0483, 0.0591], ["Al", 0.9526, 0.525, 0.1207], ["Al", 0.4869, 0.6119, 0.471], ["Al", 0.6908, 0.1599, 0.0214], ["N", 0.295, 0.5022, 0.7347], ["O", 0.2093, 0.2851, 0.612], ["O", 0.2262, 0.6938, 0.2867], ["N", 0.8398, 0.9338, 0.1993], ["Al", 0.8873, 0.786, 0.15], ["O", 0.8786, 0.3913, 0.5929], ["O", 0.9754, 0.1767, 0.6622], ["Al", 0.8397, 0.2621, 0.6689], ["Al", 0.01, 0.2311, 0.818], ["O", 0.7536, 0.548, 0.7543], ["Al", 0.1571, 0.3728, 0.4921], ["Al", 0.5656, 0.9972, 0.6965], ["O", 0.0912, 0.4938, 0.6067], ["N", 0.9038, 0.82, 0.5014], ["O", 0.652, 0.414, 0.5496], ["Al", 0.7764, 0.8277, 0.6039], ["N", 0.3161, 0.9778, 0.8878], ["Al", 0.8112, 0.3755, 0.9462], ["N", 0.5108, 0.1507, 0.6764], ["O", 0.6177, 0.7407, 0.7813], ["N", 0.449, 0.3798, 0.0721], ["O", 0.5235, 0.7492, 0.4081], ["O", 0.1603, 0.8089, 0.0362], ["O", 0.5907, 0.9731, 0.8463], ["N", 0.0946, 0.3708, 0.84], ["O", 0.7864, 0.0488, 0.9708], ["Al", 0.4852, 0.233, 0.8124], ["Al", 0.5216, 0.6954, 0.0289], ["Al", 0.9088, 0.3982, 0.4427], ["O", 0.7867, 0.3462, 0.3573], ["Al", 0.1974, 0.6359, 0.6941], ["N", 0.5715, 0.6188, 0.1627], ["N", 0.4224, 0.1642, 0.2522], ["O", 0.9436, 0.1808, 0.2023], ["O", 0.8543, 0.8502, 0.7348], ["O", 0.0154, 0.7858, 0.2353], ["N", 0.4486, 0.8919, 0.6537], ["O", 0.2617, 0.5151, 0.9742], ["O", 0.6497, 0.0588, 0.3745], ["Al", 0.7071, 0.5921, 0.0844], ["Al", 0.5503, 0.402, 0.9522], ["O", 0.2043, 0.9546, 0.6607], ["Y", 0.9442, 0.0472, 0.0618], ["Al", 0.5791, 0.2696, 0.5859], ["Al", 0.6392, 0.3895, 0.3936], ["Al", 0.2528, 0.7435, 0.4321], ["Al", 0.3834, 0.2384, 0.3957], ["Al", 0.606, 0.7262, 0.2827]]}, "run_times": ["r²SCAN and HSE06 on the channel's crystal in our DFT code (8 atoms): 8 s on 16 vCPUs (Intel Xeon).", "melt and quench of the insulator on the channel with PET-MAD, 10 runs (296 atoms): 1,371 to 2,612 s each on 16 vCPUs (AMD EPYC).", "r²SCAN relaxation of the stack in our DFT code, 10 runs (392 atoms): 145 to 282 s each on 16 vCPUs (AMD EPYC).", "melt, quench and vibrations of the glass with PET-MAD, on its energy's gradient, 6 runs (129 atoms): 4,105 to 6,930 s each on 4 vCPUs (AMD EPYC).", "r²SCAN relaxation of the glass in our DFT code, 6 runs (129 atoms): 96 to 263 s each on 16 vCPUs (AMD EPYC, Intel Xeon).", "levels of the glass in our DFT code, once with HSE06 and twice with dielectric-dependent PBE0, 6 runs (129 atoms): 146 to 419 s each on 16 vCPUs (AMD EPYC, Intel Xeon)."]}